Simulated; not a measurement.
{"subject": "Segregation of Pd to the coincidence interface of Cu(111) with Ta-terminated WC-type TaN(0001)", "series": ["Guests at the coincidence interface of Cu(111) with Ta-terminated WC-type TaN(0001), in which the guest changes", "Pd at the interfaces of Cu (fcc), in which the other material or the faces that meet changes"], "method": "Plane-wave PAW r²SCAN, at a cutoff of 510 eV, with no spin–orbit coupling, zero-point energy or entropy. The periodic cell has 147 sites and one guest for every 0.66 nm² of the interface, 8.8 Å from its images. Its size is fixed, and its second interface, whose atoms are held, is 14.7 Å away across the Cu. The learned potential PET-MAD proposed forms at the interface from 19 starts. r²SCAN relaxed 6 of those forms, mostly the likeliest to be lowest. The perfect crystal, in a cell of 108 sites, was searched likewise. The starts had the guest both on sites and in holes, and an atom that it replaces goes to the perfect crystal. A guest beside a vacancy wasn't tried, and a large one may lie lower there. Nor was it tried on the sites of the TaN or inside that, where it may lie lower. Relaxations ran to 0.015 eV/Å, looser than the program's default, on 6 k-points with a Gaussian smearing of 0.25 eV. Each energy is a single point on 33 k-points, at a smearing of 0.15 eV, with a search for lower electronic states, extrapolated to no smearing. In those the program solves a few k-points and interpolates to the rest, which isn't its default, and the search's trials take a coarser mesh. The other cells' meshes are about as dense. The other methods are such single points on r²SCAN's lowest structures, scaled to their own volume of Cu: PBEsol (480 eV, lengths × 0.9964) and RPBE (480 eV, lengths × 1.0269). Neighbours are an element's atoms up to 1.25 times as far as its nearest. A segregation energy is a form's energy less that of the guest's lowest form in the perfect crystal, so a negative one means that the interface binds it. Whether the guest would dissolve or precipitate isn't tested.", "known_errors": "In our tests on 6 cases at interfaces, twice the area moved the lowest segregation energy by 0.04 eV on average (8% of the mean size, and at most 0.11 eV), and the change in the work of separation by 0.07 eV on average (8% of the mean size, and at most 0.18 eV). Harder searches on other potentials found a form over 0.05 eV lower, in the bulk or at the interface, in none of 20 random cases, and on the faces in 4 of 20. None of those tests had a compound wire or SiO2. ", "lab_check": "Too few measurements could be compared to pass or fail our segregation energies at interfaces. Against the only one, a loosely measured enthalpy at Al's interface with Al₂O₃, r²SCAN bound the guest too weakly, by 57% of the measured size.", "clean_interface": {"method": "r²SCAN", "surface_cells_of_wire_and_partner": [4, 3], "angle_between_their_shortest_lattice_vectors_deg": 30.0, "wire_strain_percent": 0, "partner_principal_strains_percent": [-0.6, -0.6], "wire_thickness_A": 14.7, "partner_thickness_A": 11.0, "wire_atoms_in_a_full_layer": 12, "wire_atoms_added_at_the_interface": 0, "wires_outer_layers": [{"atoms": 12, "spacing_from_the_partners_first_layer_A": 2.31}], "pairs_across_the_interface": {"Cu-N": {"shortest_A": 3.84}, "Cu-Ta": {"shortest_A": 2.54, "within_3.62_A": {"pairs_per_nm2": 54.2, "mean_A": 2.9}}}, "work_of_separation_J_m2": 3.86, "work_of_parting_one_layer_within_the_wire_J_m2": 3.1, "found_by": "learned potentials' searches over translations and the number of the wire's atoms, with the lowest forms relaxed in r²SCAN. The orientation and termination were chosen, and the interface was kept sharp."}, "in_the_perfect_crystal": [{"form": "in place of Cu", "r²SCAN": {"site_without_the_guest": {"neighbours": "12 Cu at a mean 2.53 Å", "Voronoi_volume_A3": 11.4}, "guest_to_neighbours_A": {"Cu": [2.57, 2.57, 2.57, 2.57, 2.57, 2.57, 2.57, 2.57, 2.57, 2.57, 2.57, 2.57]}, "guest_Voronoi_volume_A3": 12.0, "largest_move_of_the_host_A": 0.04, "guest_Bader_charge_e": -0.41, "guest_Hirshfeld_moment_muB": 0.0}, "PBEsol": {"guest_Hirshfeld_moment_muB": 0.0}, "RPBE": {"guest_Hirshfeld_moment_muB": 0.0}}], "at_the_interface": [{"form": "in place of Cu, 1.2 Å from the plane (the roomiest site)", "such_places_per_nm2": 13.55, "r²SCAN": {"site_without_the_guest": {"neighbours": "9 Cu at a mean 2.54 Å and 3 Ta at a mean 2.93 Å", "Voronoi_volume_A3": 12.6}, "guest_to_neighbours_A": {"Cu": [2.43, 2.57, 2.57, 2.59, 2.62, 2.62, 2.63, 2.7, 2.74], "Ta": [2.52, 3.05, 3.06]}, "guest_Voronoi_volume_A3": 13.3, "largest_move_of_the_host_A": 0.12, "guest_Bader_charge_e": -0.64, "guest_Hirshfeld_moment_muB": 0.0, "segregation_energy_eV": -0.18}, "PBEsol": {"guest_Hirshfeld_moment_muB": 0.0}, "RPBE": {"guest_Hirshfeld_moment_muB": 0.0}}, {"form": "in place of Cu, 3.2 Å from the plane (the tightest site)", "such_places_per_nm2": 4.52, "r²SCAN": {"site_without_the_guest": {"neighbours": "12 Cu at a mean 2.53 Å", "Voronoi_volume_A3": 11.5}, "guest_to_neighbours_A": {"Cu": [2.54, 2.54, 2.54, 2.58, 2.58, 2.58, 2.58, 2.59, 2.59, 2.59, 2.59, 2.6]}, "guest_Voronoi_volume_A3": 12.1, "largest_move_of_the_host_A": 0.06, "guest_Bader_charge_e": -0.42, "guest_Hirshfeld_moment_muB": 0.0, "segregation_energy_eV": 0.01}}, {"form": "in place of Cu, 3.2 Å from the plane", "such_places_per_nm2": 13.55, "r²SCAN": {"site_without_the_guest": {"neighbours": "12 Cu at a mean 2.53 Å", "Voronoi_volume_A3": 11.5}, "guest_to_neighbours_A": {"Cu": [2.53, 2.54, 2.56, 2.56, 2.56, 2.57, 2.58, 2.58, 2.59, 2.6, 2.61, 2.66]}, "guest_Voronoi_volume_A3": 12.1, "largest_move_of_the_host_A": 0.07, "guest_Bader_charge_e": -0.42, "guest_Hirshfeld_moment_muB": 0.0, "segregation_energy_eV": 0.04}}, {"form": "in place of Cu, 1.1 Å from the plane", "such_places_per_nm2": 4.52, "r²SCAN": {"site_without_the_guest": {"neighbours": "9 Cu at a mean 2.54 Å and 3 Ta at a mean 2.82 Å", "Voronoi_volume_A3": 12.3}, "guest_to_neighbours_A": {"Cu": [2.46, 2.46, 2.46, 2.61, 2.62, 2.64, 2.68, 2.68, 2.73], "Ta": [2.77, 2.78, 2.92]}, "guest_Voronoi_volume_A3": 13.0, "largest_move_of_the_host_A": 0.29, "guest_Bader_charge_e": -0.7, "guest_Hirshfeld_moment_muB": 0.0, "segregation_energy_eV": 0.18}}, {"form": "near a site of Cu, whose atom it has pushed into a hole, 1.1 Å from the plane", "such_places_per_nm2": 13.55, "r²SCAN": {"site_without_the_guest": {"neighbours": "9 Cu at a mean 2.54 Å and 3 Ta at a mean 2.93 Å", "Voronoi_volume_A3": 12.6}, "guest_off_that_site_A": 0.79, "guest_to_neighbours_A": {"Cu": [2.37, 2.43, 2.44, 2.48, 2.51, 2.63, 2.68, 2.75], "Ta": [2.65, 2.75, 3.23]}, "guest_Voronoi_volume_A3": 12.8, "largest_move_of_the_host_but_for_the_pushed_atom_A": 0.93, "guest_Bader_charge_e": -0.66, "guest_Hirshfeld_moment_muB": 0.0, "segregation_energy_eV": 1.02}}, {"form": "near a site of Cu, whose atom it has pushed into a hole, 1.1 Å from the plane", "such_places_per_nm2": 4.52, "r²SCAN": {"site_without_the_guest": {"neighbours": "9 Cu at a mean 2.54 Å and 3 Ta at a mean 2.82 Å", "Voronoi_volume_A3": 12.3}, "guest_off_that_site_A": 0.66, "guest_to_neighbours_A": {"Cu": [2.38, 2.43, 2.45, 2.48, 2.53, 2.57, 2.63, 2.66, 2.97], "Ta": [2.57, 2.91]}, "guest_Voronoi_volume_A3": 12.7, "largest_move_of_the_host_but_for_the_pushed_atom_A": 0.91, "guest_Bader_charge_e": -0.64, "guest_Hirshfeld_moment_muB": 0.0, "segregation_energy_eV": 1.06}}], "lowest_form": {"segregation_energy_eV": {"r²SCAN": -0.18, "PBEsol": -0.22, "RPBE": -0.22}, "agreement": "The methods agree on the sign. In r²SCAN, PBEsol and RPBE the interface binds the guest. They span 0.04 eV, or 18% of the largest."}, "cohesion": {"method": "The cell is parted between its two materials by 13 Å of vacuum, with a dipole correction, and relaxed. The change in the work of separation is the guest's energy on the faces less that in its lowest form at the interface (Rice and Wang's measure), so a positive one strengthens it and a negative one embrittles it. This is ideal brittle parting, with no plasticity, and it matters only as far as the guest gathers there. r²SCAN relaxed 4 of the potential's forms on the faces. The two materials stay joined at the cell's second interface.", "lab_check": "This sort missed its lab check, of the sign of a guest's effect on adhesion. With the guest in the lowest form that counted on either face, r²SCAN (in some cases r²SCAN+rVV10) had the right sign in 12 of 13 cases where it lowers a measured adhesion, and in 6 of 11 where it raises one (3 of 11 before we found values on oxides' faces unsound, and stopped counting them). With the guest kept on the wire's face those were 9 of 13 and 9 of 11. Most of the measurements are loose, and a bare face can be far more reactive than a real one.", "doubts": ["Some of these results are doubtful; see the notes after them."], "with_the_guest_on_the_face_of_the_wire": {"form": "in place of Cu, in the outermost plane of the face of Cu", "r²SCAN": {"site_without_the_guest": {"neighbours": "9 Cu at a mean 2.52 Å"}, "guest_to_neighbours_A": {"Cu": [2.57, 2.57, 2.57, 2.57, 2.57, 2.57, 2.6, 2.6, 2.6]}, "largest_move_of_the_host_A": 0.05, "guest_Bader_charge_e": -0.39, "guest_Hirshfeld_moment_muB": 0.0, "change_in_work_function_eV": 0.0, "segregation_energy_eV": -0.19}, "PBEsol": {"guest_Hirshfeld_moment_muB": 0.0}, "RPBE": {"guest_Hirshfeld_moment_muB": 0.0}, "change_in_work_of_separation_eV_per_guest": {"r²SCAN": -0.01, "PBEsol": 0.08, "RPBE": 0.08}, "at_this_coverage": {"r²SCAN": {"J_m2": 0.0, "percent_of_the_clean_work": -0.1}}, "agreement": "In PBEsol and RPBE it raises the work of this parting, which isn't the easiest. In r²SCAN the value is within 0.05 eV of zero. They span 0.09 eV, or 112% of the largest."}, "with_the_guest_on_the_face_of_the_other_material": {"form": "added, 2.0 Å beyond the outermost plane of the face of TaN", "r²SCAN": {"guest_to_neighbours_A": {"Ta": [2.61, 2.61, 2.61], "N": [3.43]}, "largest_move_of_the_host_A": 0.04, "guest_Bader_charge_e": -0.75, "guest_Hirshfeld_moment_muB": 0.09, "change_in_work_function_eV": -0.63, "segregation_energy_eV": -0.73}, "PBEsol": {"guest_Hirshfeld_moment_muB": 0.0}, "RPBE": {"guest_Hirshfeld_moment_muB": 0.0}, "change_in_work_of_separation_eV_per_guest": {"r²SCAN": -0.55, "PBEsol": -0.39}, "at_this_coverage": {"r²SCAN": {"J_m2": -0.13, "percent_of_the_clean_work": -3.4}}}, "notes_on_the_results": {"doubts": ["In r²SCAN, on the faces, the cell without the guest is magnetic, which may be an artefact.", "The clean Cu parts more easily within itself, so this isn't where the joint would break, and its own atoms may also gain by staying on the other face."]}}, "structure": {"about": "The lowest form at the interface, relaxed in r²SCAN, in Å, from the guest outwards. The interface is normal to z.", "cell": [[7.585, 4.379, 0.0], [-7.585, 4.379, 0.0], [0.0, 0.0, 25.724]], "atoms": "Pd 0.00 0.00 0.00; Cu 1.23 2.10 -0.02; Ta -0.55 -0.96 2.26; Cu 1.23 0.56 -2.19; Cu -1.57 2.04 -0.06; Cu 2.57 -0.33 -0.07; Cu -1.38 0.55 -2.16; Cu -2.60 -0.33 -0.09; Cu 1.01 -2.43 -0.09; Cu -0.12 -1.61 -2.16; Cu -1.37 -2.37 -0.04; Ta -0.50 2.00 2.25; Ta 2.00 0.56 2.25; Cu -0.11 2.69 -2.15; Cu 2.41 -1.68 -2.15; N 0.31 0.53 3.72; Cu -2.63 -1.68 -2.16; Ta -3.06 0.56 2.25; Ta 2.03 -2.38 2.25; Cu -0.04 4.07 -0.08; Cu 3.56 1.99 -0.09; Cu 2.41 2.76 -2.17; Cu 3.70 0.55 -2.16; Cu -3.91 1.98 -0.03; Cu -2.66 2.77 -2.15; Cu -0.10 1.27 -4.22; N -2.22 -0.92 3.73; N 0.32 -2.38 3.73; Cu -3.87 0.56 -2.16; Ta -3.03 -2.39 2.25; Ta -0.54 -3.82 2.25; Cu 1.17 -0.92 -4.22; Cu -1.37 -0.91 -4.22; N -2.21 2.00 3.72; N 2.84 -0.92 3.72; Cu 5.04 -0.03 -0.07; Cu 2.44 1.28 -4.23; Cu -5.09 -0.06 -0.08; N 0.31 3.46 3.72; N 2.85 2.00 3.72; Ta 4.52 -0.94 2.25; Cu -2.62 1.28 -4.22; Cu -0.09 -3.10 -4.22; Ta -0.53 -0.92 5.15; Ta -0.53 2.00 5.14; Ta 2.00 0.54 5.14; Cu 1.16 3.46 -4.22; Cu -1.36 3.46 -4.21; Cu 3.68 -0.92 -4.22; Cu -3.89 -0.91 -4.22; Ta -3.05 0.54 5.14; Ta 2.00 -2.38 5.14; N -4.74 0.54 3.72; Ta -5.59 -0.94 2.26; Cu -0.10 -0.19 -6.28; Ta -3.06 -2.38 5.15; Ta -0.53 -3.84 5.15; N 5.37 0.53 3.72; N 0.32 0.54 6.59; Cu 4.97 1.27 -4.22; Cu 6.26 0.55 -2.16; Cu 1.16 2.00 -6.28; Cu -1.36 2.00 -6.28; Cu 2.43 -0.18 -6.29; Cu -5.16 1.27 -4.22; Cu -6.42 0.54 -2.16; Cu -2.63 -0.18 -6.28; Cu 1.17 -2.38 -6.29; Cu -1.36 -2.38 -6.28; Ta 4.53 -0.92 5.15; N -2.21 -0.92 6.59; N 0.32 -2.38 6.59; N -2.21 2.00 6.59; N 2.84 -0.92 6.59; N 0.32 3.46 6.59; N 2.84 2.00 6.59; Cu -0.10 4.19 -6.28; Cu 3.70 2.00 -6.29; Ta -5.58 -0.92 5.15; Cu -3.89 2.00 -6.28; Cu 4.95 -0.19 -6.28; Ta -0.53 -0.92 8.04; Cu -5.16 -0.19 -6.28; N -4.74 0.54 6.59; Ta -0.53 2.00 8.04; Ta 2.00 0.54 8.04; Cu 1.15 0.54 -8.34; Cu -1.37 0.54 -8.35; Cu -0.10 -1.65 -8.34; N 5.37 0.54 6.59; Ta -3.05 0.54 8.04; Ta 2.00 -2.38 8.04; Cu -0.10 2.74 -8.34; Cu 2.43 -1.64 -8.34; Cu -2.63 -1.64 -8.34; Ta -3.05 -2.38 8.04; Ta -0.53 -3.84 8.04; Cu 2.43 2.72 -8.34; Cu 3.69 0.54 -8.35; Cu -2.63 2.72 -8.34; Cu -3.90 0.54 -8.34; Ta 4.53 -0.92 8.04; N 0.31 0.53 9.46; N -2.21 -0.92 9.46; N 0.32 -2.38 9.46; Ta -5.58 -0.92 8.04; N -2.21 2.00 9.46; N 2.84 -0.92 9.46; N 0.31 3.46 9.46; N 2.85 2.00 9.46; Cu 6.21 0.54 -8.34; Cu -0.12 1.31 -10.40; Cu 1.16 -0.92 -10.41; Cu -1.33 -0.92 -10.41; Cu -6.42 0.54 -8.34; N -4.74 0.53 9.46; Cu 2.40 1.24 -10.40; Cu -2.66 1.24 -10.40; Cu -0.13 -3.14 -10.40; N 5.37 0.53 9.46; Ta -0.54 -0.94 10.93; Cu 1.20 3.45 -10.40; Cu -1.37 3.46 -10.41; Cu 3.73 -0.93 -10.40; Ta -0.50 2.00 10.93; Ta 1.99 0.56 10.93; Cu -3.90 -0.92 -10.41; Ta -3.07 0.56 10.93; Ta 2.03 -2.38 10.93; Ta -3.03 -2.38 10.93; Cu 4.94 1.31 -10.40; Ta -0.54 -3.82 10.93; Cu -5.18 1.31 -10.40; Ta 4.52 -0.94 10.93; Ta -5.60 -0.94 10.93; Cu -0.02 -0.04 -12.48; Cu 1.16 2.00 -12.52; Cu -1.54 2.00 -12.48; Cu 2.51 -0.34 -12.48; Cu -2.55 -0.34 -12.48; Cu 0.99 -2.38 -12.48; Cu -1.37 -2.38 -12.52; Cu -0.02 4.04 -12.48; Cu 3.51 2.00 -12.48; Cu -3.90 2.00 -12.52; Cu 5.04 -0.04 -12.48; Cu -5.07 -0.04 -12.48"}, "run_times": ["relaxations with the learned potential PET-MAD, which propose the guest's sites, 3 runs (108 to 147 atoms): 156 to 271 s each on 16 vCPUs (AMD EPYC).", "r²SCAN relaxation, 4 runs (108 to 109 atoms): 95 to 338 s each on 8 vCPUs (AMD EPYC).", "r²SCAN single point, with a search for lower electronic states, in the DFT code, 4 runs (108 to 147 atoms): 36 to 220 s each on one H200.", "PBEsol stresses of the perfect crystal, for its lattice, in the DFT code (1 atoms): 4 s on 16 vCPUs (AMD EPYC).", "PBEsol single point, with a search for lower electronic states, in the DFT code, 2 runs (108 to 147 atoms): 315 to 542 s each on 16 vCPUs (AMD EPYC).", "PBEsol single point, with a search for lower electronic states, in the DFT code, 2 runs (108 to 147 atoms): 22 to 85 s each on one H200.", "RPBE stresses of the perfect crystal, for its lattice, in the DFT code (1 atoms): 5 s on 16 vCPUs (AMD EPYC).", "RPBE single point, with a search for lower electronic states, in the DFT code, 2 runs (108 to 147 atoms): 544 to 888 s each on 16 vCPUs (AMD EPYC, Intel Xeon).", "RPBE single point, with a search for lower electronic states, in the DFT code, 4 runs (108 to 148 atoms): 30 to 108 s each on one H100.", "r²SCAN relaxation, in which at least one calculation stopped for want of memory, 10 runs: 495 to 3,882 s each on 8 vCPUs (AMD EPYC, AMD EPYC 9755, Intel Xeon).", "r²SCAN relaxation, 8 runs (147 to 148 atoms): 277 to 768 s each on 16 vCPUs (AMD EPYC, Intel Xeon).", "r²SCAN relaxation, 8 runs (147 to 148 atoms): 17 to 35 s each on one H100.", "r²SCAN single point, with a search for lower electronic states, in the DFT code, 8 runs (147 to 148 atoms): 60 to 175 s each on one H100.", "PBEsol single point, with a search for lower electronic states, in the DFT code, 3 runs (147 to 148 atoms): 39 to 80 s each on one H100.", "r²SCAN single point, with a search for lower electronic states, in the DFT code, in which at least one calculation stopped for want of memory (147 atoms): 4,611 s on 16 vCPUs (AMD EPYC).", "RPBE single point, with a search for lower electronic states, in the DFT code (147 atoms): 85 s on one H200."]}